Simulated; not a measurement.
{"formula": "Sc2IrAuGa4", "space_group": "Amm2", "property": "Bader charges", "method": {"name": "r²SCAN, with Bader's analysis of the density", "program": "our DFT code", "known_error": "In our tests on over 100 crystals, our DFT code's and VASP's mean charges of an element differed by 0.01 e in the median, and by about 0.3 e at most, in perchlorates, where our DFT code's match a calculation with all the electrons."}, "notes": ["A Bader charge is not an oxidation state: in a salt it's usually smaller, and in an alloy it also counts how the atoms share the space.", "Our own script averages the atoms' charges, and gives any maximum of the density on a bond between two like atoms of a non-metal or metalloid to those atoms.", "Electrons between the atoms, as in an electride, count as an atom's unless the density has a maximum there.", "The values leave out spin–orbit coupling."], "values": {"mean_charges_e": {"Sc": 1.6, "Ir": -1.74, "Au": -1.53, "Ga": 0.02}, "mean_basin_volumes_Å3": {"Sc": 11.5, "Ir": 24.5, "Au": 24.2, "Ga": 16.2}}, "structure": {"cell": {"a": 6.588, "b": 4.231, "c": 9.805}, "sites": [["Sc", "2a", 0, 0, 0], ["Sc", "2b", 0.5, 0, 0.1678], ["Ir", "2a", 0, 0, 0.2858], ["Au", "2b", 0.5, 0, 0.8789], ["Ga", "4c", 0.1958, 0, 0.7093], ["Ga", "4c", 0.2936, 0, 0.4536]], "relaxed_in": "r²SCAN", "starting_structure": "a calculated one from the Open Quantum Materials Database"}, "ground_state": {"method": "r²SCAN", "program": "our DFT code", "energy_above_hull_meV_per_atom": 20, "magnetic_order": "none"}, "run_times": {"this_property": ["Our DFT code, r²SCAN single point with Bader charges (8 atoms, 648 k-points): 60 s on 4 vCPUs (AMD EPYC)."]}}